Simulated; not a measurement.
{"subject": "Diffusion of one Rh adatom at an A step (with a square microfacet) of Mg(0001)", "series": ["Adatoms at an A step (with a square microfacet) of Mg(0001), in which the adatom changes", "Rh adatoms at an A step (with a square microfacet) of metals' close-packed faces, in which the substrate's metal changes"], "substrate": "The cell has Mg₁₀₈ and one adatom, in 9.53 × 22.60 Å at 90°, and is 26.3 Å high. It was cut from the hcp crystal (a = 3.177 Å in r²SCAN+rVV10, and r²SCAN+rVV10's c/a of 1.618), with close-packed rows along x, and its lowest 54 atoms are held. The slab is the vicinal (1 0 -1 8) face, whose straight steps have no kinks and lie only four or five rows apart. The clean slab was relaxed in each semilocal method, also from one random shake, which found nothing lower by over 0.02 eV. No other reconstruction was tried, whatever the real face does.", "method": {"r²SCAN+rVV10": "Plane-wave PAW in the DFT code, with a cutoff of 450 eV (the middle of a smooth one), 4 × 2 k-points shifted off Γ, Gaussian smearing of 0.15 eV extrapolated to zero, and a dipole correction. Sites and saddles were run without spin, unless a test of each found a lower magnetic state. Each site and saddle is converged to 0.03 eV/Å on DFT's own forces, and each saddle's DFT curvature along its path is negative or nearly zero, unless a doubt says otherwise. Forces had an SCF tolerance of 1e-6 eV an atom, which is looser than the default. Each energy had the default, and the program's search for lower electronic states.", "PBEsol": "Converged in the same way at its own lattice constant (-0.0%), with a cutoff of 420 eV. Its points began at r²SCAN+rVV10's, and it had no search of its own for other sites or paths.", "RPBE": "Converged in the same way at its own lattice constant (+1.7%), with a cutoff of 420 eV. Its points began at r²SCAN+rVV10's, and it had no search of its own for other sites or paths.", "search": "The learned potential PET-MAD-S v1.6.0, corrected to this case's 36 r²SCAN+rVV10 points, proposed the structures. From 22 unlike places it found 6 sites and traced 7 paths between sites. Exchange with the surface's atoms isn't covered. Every energy here is DFT's, but which sites a saddle joins, and the stability of each point in other directions, rest on that corrected potential.", "left_out": "The energies have no zero-point or thermal part, and no spin–orbit coupling. The cell is neutral, and the surface has no defects but those named."}, "known_errors": ["Against 5 measured barriers along steps, r²SCAN+rVV10's median error is 35% (0.27 eV), and against 10 measured Ehrlich–Schwoebel barriers it is 0.15 eV (120% of their mean size), with 0.68 eV the worst. PBEsol's are 39% and 136%, and RPBE's 30% and 98%. Always guessing the median measured value would err by 18% and 0.05 eV (44%), so both miss our marks. It was noticed afterwards that one measured descent probably counts from a trap at the step's brink. Counted so, r²SCAN+rVV10's median error falls to 0.10 eV (85%), which still misses. Real steps have kinks, at which descent can be easier. On flat faces, mostly of metals, r²SCAN+rVV10's barriers have a median error of 26% against 87 measurements, which misses our mark of 20%.", "Against 26 measured adsorption energies of metal atoms, nearly all on metals, r²SCAN+rVV10's median error is 26% (0.53 eV; always guessing the measured median gives 15%), and it binds too strongly in 21. That misses our mark of 10%.", "A harder search from other starts, begun on another potential, was made for 7 random cases of this sort (1 slower one had not ended, and may do worse). It changed none of 27 barriers by over 0.03 eV, and 1 more had a value in only one of the searches. Rearranged structures are only met by chance, and it met one over 0.1 eV below the usual search's lowest in none of those cases.", "In 4 random cases at steps, one more layer with a finer k-mesh and more vacuum changed barriers by a mean of 0.02 eV (4% of their mean size) and at most 0.05 eV, and adsorption energies by a mean of 0.01 eV (1% or less of their mean size) and at most 0.01 eV. It changed one case's Ehrlich–Schwoebel barriers by more, from +0.09 to -0.06 eV by a hop, and from -0.07 to -0.16 by exchange. Wider terraces weren't tried. "], "meanings": "An adsorption energy is from the clean slab and the free atom, and is negative where the atom binds. The terrace's hop runs along the step, between the first and second rows behind the edge's own. A barrier for descending counts from the lowest site at the brink, or from the terrace's if the brink has none. An Ehrlich–Schwoebel barrier is the descent's saddle less that of the terrace's hop. In an exchange the adatom takes the place of an atom of the edge, and pushes it out to the step's foot. Exchange on the terrace and along the foot isn't covered, though on some (100) faces it is the terrace's easier move.", "doubts": ["Some of these results are doubtful; see the notes after them."], "energies_eV": {"barrier for hopping on the terrace": {"r²SCAN+rVV10": 0.233, "PBEsol": 0.198, "RPBE": 0.229}, "barrier for hopping along the step's foot": {"r²SCAN+rVV10": 0.907, "PBEsol": 0.848, "RPBE": 0.786}, "energy at the step's foot, from the terrace": {"r²SCAN+rVV10": -1.276, "PBEsol": -1.282, "RPBE": -1.058}, "adsorption energy at the step's foot": {"r²SCAN+rVV10": -5.444, "PBEsol": -6.345, "RPBE": -5.035}}, "not_found": ["r²SCAN+rVV10 has no barrier for descending by a hop, as the paths that were tried lead down into a rearranged structure.", "The adsorption energy in the rearranged structure isn't given in r²SCAN+rVV10, as a structure that it uses has a whole endless row of the surface slid along, which only so small a cell allows."], "agreement_between_methods": ["The barrier for hopping along the step's foot spans 0.121 eV among these 3 methods, or 14% of their mean size.", "The adsorption energy at the step's foot spans 1.310 eV among these 3 methods, or 23% of their mean size.", "They agree on the sign of each energy that more than one of them gives."], "sites_and_saddles_in_r²SCAN+rVV10": {"terrace site": {"nearest_neighbours_A": "2 Mg at 2.43, 1 Mg at 2.64, 1 Mg at 2.70", "distance_beyond_the_edge's_row_A": -5.53, "height_over_the_edge's_row_A": 1.59, "most_displaced_atom_of_the_slab": "Mg, by 0.56 Å", "adatom's_Hirshfeld_moment_muB": 0.0, "change_in_the_work_function_eV": 0.02, "atoms_around_the_adatom_A": "Rh 0.00 0.00 0.00; Mg 1.76 0.48 -1.59; Mg -1.77 0.48 -1.59; Mg 0.00 -2.01 -1.71; Mg 0.00 2.64 -0.55; Mg 0.00 0.30 -4.19"}, "saddle on the terrace": {"energy_over_the_terrace_site_eV": 0.233, "nearest_neighbours_A": "1 Mg at 2.37, 1 Mg at 2.52, 1 Mg at 2.54", "distance_beyond_the_edge's_row_A": -4.82, "height_over_the_edge's_row_A": 1.49, "most_displaced_atom_of_the_slab": "Mg, by 0.58 Å", "adatom's_Hirshfeld_moment_muB": 0.0, "change_in_the_work_function_eV": 0.03, "adatom's_rough_share_of_the_motion_along_the_path": 0.54, "atoms_around_the_adatom_A": "Rh 0.00 0.00 0.00; Mg 1.25 -0.31 -1.99; Mg -0.68 2.30 -0.79; Mg -2.10 -0.22 -1.41; Mg 2.33 2.04 -0.53; Mg -0.48 -2.74 -1.69"}, "site at the step's foot": {"energy_over_the_terrace_site_eV": -1.276, "nearest_neighbours_A": "2 Mg at 2.47, 2 Mg at 2.56, 1 Mg at 2.83, 1 Mg at 2.93", "distance_beyond_the_edge's_row_A": 1.94, "height_over_the_edge's_row_A": -0.86, "most_displaced_atom_of_the_slab": "Mg, by 0.39 Å", "adatom's_Hirshfeld_moment_muB": 0.0, "change_in_the_work_function_eV": 0.04, "atoms_around_the_adatom_A": "Rh 0.00 0.00 0.00; Mg -1.76 0.49 -1.67; Mg 1.76 0.49 -1.67; Mg 1.64 -1.90 0.50; Mg -1.64 -1.90 0.50; Mg 0.00 -1.96 -2.05; Mg 0.00 2.84 -0.71"}, "saddle along the step's foot": {"energy_over_the_terrace_site_eV": -0.369, "nearest_neighbours_A": "1 Mg at 2.38, 2 Mg at 2.64, 1 Mg at 2.65", "distance_beyond_the_edge's_row_A": 3.13, "height_over_the_edge's_row_A": -1.01, "most_displaced_atom_of_the_slab": "Mg, by 0.64 Å", "adatom's_Hirshfeld_moment_muB": 0.0, "change_in_the_work_function_eV": 0.07, "adatom's_rough_share_of_the_motion_along_the_path": 0.5, "atoms_around_the_adatom_A": "Rh 0.00 0.00 0.00; Mg 0.00 -0.79 -2.25; Mg -1.51 1.95 -0.94; Mg 1.51 1.95 -0.94; Mg 0.00 -2.65 0.19; Mg 2.82 -0.72 -1.17; Mg -2.82 -0.71 -1.18"}, "rearranged structure": {"nearest_neighbours_A": "2 Mg at 2.51, 2 Mg at 2.52, 2 Mg at 2.57, 1 Mg at 2.91, 1 Mg at 2.92", "distance_beyond_the_edge's_row_A": -0.79, "height_over_the_edge's_row_A": -0.85, "most_displaced_atom_of_the_slab": "Mg, by 1.90 Å, with its neighbours 1 Rh at 2.51, 1 Mg at 2.98 Å", "adatom's_Hirshfeld_moment_muB": 0.0, "change_in_the_work_function_eV": -0.02}}, "clean_surface": {"work_function_eV": {"r²SCAN+rVV10": 3.79, "PBEsol": 3.72, "RPBE": 3.6}}, "free_atom": {"moment_muB": {"r²SCAN+rVV10": 3.0, "PBEsol": 3.0, "RPBE": 3.0}}, "notes_on_the_results": {"doubts": ["The search met a structure in which the atom has gone beneath the surface, or displaced or reacted with its atoms, and which is 0.80 eV lower in r²SCAN+rVV10. So any barriers are those of a metastable adatom, and the barrier to that structure, which wasn't calculated, may be lower.", "In r²SCAN+rVV10 a path between sites leads down into a rearranged structure, on the corrected potential. It wasn't counted as a hop, so the atom may well sink or react before it hops, and no rates are given."]}, "run_times": ["r²SCAN+rVV10 relaxation of a bulk metal in the DFT code (2 atoms): 15 s on 8 vCPUs (AMD EPYC).", "r²SCAN+rVV10 relaxation of a clean slab (108 atoms): 662 s on 16 vCPUs (Intel Xeon 6975P-C).", "search for sites and paths on the learned potential PET-MAD-S v1.6.0 (109 atoms): 398 s on 8 vCPUs (Intel Xeon).", "r²SCAN+rVV10 single points that steer the search in the DFT code, 8 runs (109 atoms): 13 to 23 s each on one H100.", "search for sites and paths on the learned potential PET-MAD-S v1.6.0, corrected to the DFT points so far, 5 runs (109 atoms): 225 to 1,079 s each on 8 vCPUs (AMD EPYC, Intel Xeon).", "r²SCAN+rVV10 points that settle a minimum, and its search for lower states, in the DFT code, 4 runs (109 atoms): 34 to 49 s each on one H100.", "r²SCAN+rVV10 points that settle a saddle, and its search for lower states, in the DFT code, 5 runs (109 atoms): 42 to 122 s each on one H100.", "r²SCAN+rVV10 single point of a clean slab, with the search for lower states, in the DFT code (108 atoms): 617 s on 16 vCPUs (AMD EPYC).", "r²SCAN+rVV10 states of a free atom in the DFT code (1 atoms): 35 s on 8 vCPUs (AMD EPYC).", "r²SCAN+rVV10 single points for the adatom's vibrations in the DFT code, 2 runs (109 atoms): 26 to 34 s each on one H100.", "PBEsol relaxation of a bulk metal in the DFT code (2 atoms): 7 s on 8 vCPUs (AMD EPYC).", "PBEsol relaxation of a clean slab, 2 runs (108 atoms): 31 to 399 s each on 16 vCPUs (AMD EPYC, AMD EPYC 9755).", "PBEsol single point of a clean slab, with the search for lower states, in the DFT code (108 atoms): 446 s on 16 vCPUs (Intel Xeon 6975P-C).", "PBEsol states of a free atom in the DFT code (1 atoms): 15 s on 8 vCPUs (AMD EPYC).", "PBEsol points that settle a minimum, and its search for lower states, in the DFT code, 3 runs (109 atoms): 28 to 32 s each on one H100.", "PBEsol points that settle a saddle, and its search for lower states, in the DFT code, 2 runs (109 atoms): 32 to 47 s each on one H100.", "RPBE relaxation of a bulk metal in the DFT code (2 atoms): 7 s on 8 vCPUs (AMD EPYC).", "RPBE relaxation of a clean slab, 2 runs (108 atoms): 67 to 487 s each on 16 vCPUs (Intel Xeon).", "RPBE single point of a clean slab, with the search for lower states, in the DFT code (108 atoms): 505 s on 16 vCPUs (AMD EPYC 9755).", "RPBE states of a free atom in the DFT code (1 atoms): 13 s on 8 vCPUs (AMD EPYC).", "RPBE points that settle a minimum, and its search for lower states, in the DFT code, 3 runs (109 atoms): 28 to 44 s each on one H100.", "RPBE points that settle a saddle, and its search for lower states, in the DFT code, 2 runs (109 atoms): 33 to 49 s each on one H100."]}